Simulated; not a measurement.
{"formula": "PdPtCuAl", "space_group": "F-43m", "property": "relaxed structure and formation energy", "method": {"name": "r²SCAN", "program": "our DFT code", "known_error": "On alloys and other crystals with few anions or none in our tests, it missed measured formation enthalpies by 0.05 eV per atom and volumes by 1.5% on average. Its competing phases and elements may have used any of our builds. Put on one zero, their energies agreed within 0.13 meV per atom in nine of ten, but about one magnetic run in fifty ended in another state."}, "notes": ["A learned potential took the relaxation's first steps, and DFT finished it. No distortion of lower symmetry was looked for, except any that an order of spins or orbitals brings, so the crystal may be unstable against one.", "The values with spin–orbit coupling rest on a further run, with no atom moved. All the others leave it out. In our tests on six compounds, our DFT code and VASP differed by 0.01 eV per atom on average in the coupling's effect on the formation energy.", "The hull is built from a list of measured and predicted phases of these elements, in the same method. Most of those were relaxed by a learned potential and then loosely by DFT, which in a few left the potential's cell as it was.", "In our tests the cohesive energies of 22 transition metals missed by 0.4 eV per atom on average, and a compound carries its elements' errors in proportion.", "The states at the Fermi level are averaged over about 0.1 eV.", "The formation energy is relative to fcc Pd (ferromagnetic in r²SCAN, unlike the real metal; the moments lower that metal by about 10 meV per Pd atom), fcc Pt, fcc Cu and fcc Al.", "Our list of phases has no other structure of this formula, so none was compared."], "caution": "Some of these results are doubtful; see the notes after them.", "values": {"formation_energy_eV_per_atom": -0.693, "energy_above_hull_meV_per_atom": 6, "cohesive_energy_eV_per_atom": 5.01, "band_gap_eV": 0.0, "states_at_fermi_level_per_eV_per_atom": 0.37, "unenhanced_sommerfeld_coefficient_mJ_per_K2_per_mol_of_atoms": 0.87, "density_g_per_cm3": 11.91, "volume_Å3_per_atom": 13.66, "magnetic_order": "none", "formation_energy_with_spin_orbit_eV_per_atom": -0.677, "band_gap_with_spin_orbit_eV": 0.0, "states_at_fermi_level_with_spin_orbit_per_eV_per_atom": 0.37, "dimensions_of_bonding": 3, "is_polar": false, "nearest_neighbours_Å": {"Pd–Al": 2.61, "Pd–Cu": 2.61, "Pt–Cu": 2.61}, "neighbours": {"Pd": "4 Cu at 2.61 Å, 4 Al at 2.61 Å and 6 Pt at 3.01 Å", "Pt": "4 Cu at 2.61 Å, 4 Al at 2.61 Å and 6 Pd at 3.01 Å", "Cu": "4 Pd at 2.61 Å, 4 Pt at 2.61 Å and 6 Al at 3.01 Å", "Al": "4 Pd at 2.61 Å, 4 Pt at 2.61 Å and 6 Cu at 3.01 Å"}, "lowest_mixture_of_other_formulas": [{"formula": "Pd2CuAl", "space_group": "I4/mmm", "share_of_atoms": 0.5, "formation_energy_eV_per_atom": -0.64, "structure_is_from": "OQMD"}, {"formula": "Pt2CuAl", "space_group": "I4/mmm", "share_of_atoms": 0.5, "formation_energy_eV_per_atom": -0.758, "structure_is_from": "Alexandria"}], "energy_above_that_mixture_meV_per_atom": 6}, "structure": {"cell": {"a": 6.023}, "sites": [["Pd", "4a", 0, 0, 0], ["Pt", "4b", 0.5, 0.5, 0.5], ["Cu", "4c", 0.25, 0.25, 0.25], ["Al", "4d", 0.75, 0.75, 0.75]], "relaxed_in": "r²SCAN", "before_relaxation": {"source": "a calculated one from the Alexandria database", "space_group": "F-43m", "cell": {"a": 6.09}, "sites": [["Pd", "4a", 0, 0, 0], ["Pt", "4b", 0.5, 0.5, 0.5], ["Cu", "4c", 0.25, 0.25, 0.25], ["Al", "4d", 0.75, 0.75, 0.75]]}}, "notes_on_the_results": {"notes": ["In a separate calculation of its elastic constants at 0 K, a strain lowered the structure's energy, so it came out mechanically unstable. These values are for it undistorted.", "No lower state came from starting with parallel or opposed spins."]}, "run_times": {"relaxation_and_ground_state": ["The learned potential PET-MAD, first guess at the structure, which DFT may not use (4 atoms): 12 s on 4 vCPUs (AMD EPYC).", "Our DFT code, r²SCAN single point, 7 runs: from 6 s (4 atoms, 8×8×8 k-mesh, light settings) to 17 s (8 atoms, 256 k-points, spin-polarised, light settings) on 4 vCPUs (AMD EPYC), summing to 69 s.", "Our DFT code, r²SCAN relaxation, 2 runs (4 atoms): 10 s (9×9×9 k-mesh, 5 steps) and 24 s (16×16×16 k-mesh, 6 steps) on 4 vCPUs (AMD EPYC).", "Our DFT code, r²SCAN single point with band energies (4 atoms, 9×9×9 k-mesh, bands at 145 k-points): 11 s on 4 vCPUs (AMD EPYC).", "Our DFT code, r²SCAN single point with density of states (4 atoms, 14×14×14 k-mesh): 14 s on 4 vCPUs (AMD EPYC).", "Our DFT code, r²SCAN+SOC single point with density of states (4 atoms, 14×14×14 k-mesh): 15 s on 16 vCPUs (AMD EPYC).", "Together these used 13 vCPU-minutes."]}}